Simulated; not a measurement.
{"formula": "CH5B9Br5Cs", "space_group": "P4/nmm", "property": "orbital make-up of the electronic states", "method": {"name": "r²SCAN+rVV10, with Löwdin's projections of the states", "program": "our DFT code", "known_error": "In our tests on 61 crystals, our DFT code and VASP agreed within 0.05 eV on a centre and 1 point on a share nine times in ten, but another choice of orbitals often changes a share by 10 to 60% of itself, and typically moves a centre by 0.1 eV, or by 0.3 for an early metal's d and 0.7 for a metal's p."}, "notes": ["Our DFT code projects the states on free atoms' orbitals, made orthogonal by Löwdin's method, and our own script averages over energy, so counts and shares are approximate.", "A shell's centre is the mean energy of the middle 80% of its filled states, over all its element's atoms, and its marks are the means around their 10% and 90% points. Its count includes its share of the bonds, so a formally empty shell has one too.", "Energies are from the valence-band top, and states are counted down to −12 eV, or −17 for Cs 5p, B 2p, C 2p and Br 4p. A shell may have gaps between its marks, so its centre is a mean and needn't be a level. Weight in a distant band can pull a mark far out, and the centre too.", "The shares of the highest filled and the lowest empty state are means over any states that are degenerate with them. Those within 0.3 eV can differ, since a flatter band nearby can outweigh that state.", "The rest of the states lies in shells that aren't named, such as most elements' outer s, or in no orbital, as between the atoms. At the lowest empty state it is so large that the named shells are a poor description. Most metals' empty p shells aren't projected on, so their neighbours' counts and shares take in part of that weight.", "The empty d shell of Cs isn't projected on, so the other atoms' shares take in part of that weight.", "These states are calculated without spin–orbit coupling, which would split Br 4p and Cs 5p.", "The remaining notes are on the crystal's structure and ground state.", "The gap in r²SCAN+rVV10 is typically 20 to 30% too narrow, by our tests."], "structure": {"origin_choice": 2, "cell": {"a": 8.376, "c": 10.393}, "sites": [["Cs", "2a", 0.75, 0.25, 0], ["B", "2c", 0.25, 0.25, 0.1943], ["B", "8i", 0.25, 0.0943, 0.4428], ["B", "8j", 0.1407, 0.1407, 0.2979], ["C", "2c", 0.25, 0.25, 0.5313], ["H", "2c", 0.25, 0.25, 0.6348], ["H", "8i", 0.25, 0.5356, 0.4875], ["Br", "2c", 0.25, 0.25, 0.0078], ["Br", "8j", 0.0134, 0.0134, 0.773]], "relaxed_in": "r²SCAN+rVV10", "starting_structure": "a measured one from the Crystallography Open Database"}, "values": {"filled_shells": {"Cs 5p": {"electrons_per_atom": 6.0, "centre_eV": -6.99, "lower_mark_eV": -7.0, "upper_mark_eV": -6.9}, "B 2p": {"electrons_per_atom": 2.3, "centre_eV": null, "lower_mark_eV": null, "upper_mark_eV": -1.0}, "C 2p": {"electrons_per_atom": 3.3, "centre_eV": null, "lower_mark_eV": null, "upper_mark_eV": -1.7}, "H 1s": {"electrons_per_atom": 0.9, "centre_eV": -3.78, "lower_mark_eV": -7.3, "upper_mark_eV": -2.1}, "Br 4p": {"electrons_per_atom": 5.2, "centre_eV": -1.99, "lower_mark_eV": -4.6, "upper_mark_eV": -0.6}}, "shares_within_0.3_eV_of_the_valence_band_top_percent": {"Br 4p": 58, "B 2p": 34, "C 2p": 4, "the rest": 3}, "shares_within_0.3_eV_of_the_conduction_band_bottom_percent": {"B 2p": 31, "Br 4p": 25, "H 1s": 4, "C 2p": 1, "the rest": 39}, "shares_of_the_highest_filled_state_percent": {"Br 4p": 60, "B 2p": 33, "C 2p": 4, "the rest": 3}, "shares_of_the_lowest_empty_state_percent": {"B 2p": 30, "Br 4p": 22, "H 1s": 4, "the rest": 44}}, "ground_state": {"method": "r²SCAN+rVV10", "program": "our DFT code", "energy_above_hull_meV_per_atom": 52, "magnetic_order": "none"}, "notes_on_the_results": {"notes": ["Part of B 2p lies far down, among the s bands, which pull its lower mark down to −12.6 eV, and can pull its centre too, which comes out at −4.66 eV, so neither is given as a value.", "Part of C 2p lies far down, among the s bands, which pull its lower mark down to −9.2 eV, and can pull its centre too, which comes out at −5.19 eV, so neither is given as a value.", "The highest energy at which Cs 5p holds most of the states is −6.94 eV, and the next band begins 0.70 eV above that."]}, "run_times": {"this_property": ["Our DFT code, r²SCAN+rVV10 single point with density of states (42 atoms, 3×3×3 k-mesh, 294-point k-mesh for the density of states): 43 s on 16 vCPUs (AMD EPYC)."]}}